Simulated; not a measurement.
{"formula": "InRu2O6", "space_group": "P-3m1", "property": "electric field gradients and quadrupole couplings", "method": {"name": "r²SCAN", "program": "dft", "known_error": "In our tests on 74 crystals, none a known magnet or with a U, 83 quadrupole couplings lay typically 10% from the measured ones, but small ones can be far off, and in four salts with nearly degenerate d orbitals Fe's Mössbauer splittings were mostly 1.6 to 3 times too large."}, "notes": ["The gradients are for atoms at rest. Vzz is the tensor's principal value of largest size. A coupling is the size of eQVzz/h, for the isotope's tabulated quadrupole moment Q (Stone, IAEA, INDC(NDS)-0833, 2021). A site's number counts its element's sites in the structure's order.", "Spin–orbit coupling is left out, which can move the gradients at and beside In. In our tests it moved some heavy elements' by next to nothing, and Bi's in Bi₂Se₃ by over half.", "The gradients are those of the magnetic state, whose order, uneven filling of the orbitals or slight distortion can give a site a gradient or an asymmetry that the structure's symmetry forbids. Where it makes a site's atoms differ, the largest is given. An NQR line leaves out the hyperfine field of that order, which would split it.", "The remaining notes are on the crystal's structure and ground state.", "Without a U, r²SCAN can turn an insulating oxide or halide with moments into a metal.", "r²SCAN can give a metal moments that are too large, or that the real one lacks, and can choose the wrong order."], "caution": "Some of these results are doubtful; see the notes after them.", "structure": {"cell": {"a": 8.752, "c": 4.908}, "sites": [["In", "1a", 0, 0, 0], ["In", "2d", "1/3", "2/3", 0.4813], ["Ru", "6g", 0.3581, 0, 0], ["O", "6i", 0.127, 0.873, 0.8086], ["O", "6i", 0.2228, 0.7772, 0.2052], ["O", "6i", 0.4492, 0.5508, 0.7385]], "relaxed_in": "r²SCAN", "starting_structure": "a calculated one from the Alexandria database"}, "values": {"sites": {"In1": {"Vzz_1e21_V_per_m2": 14.2, "asymmetry": 0.0, "Vzz_axis": "along c", "isotope": "115In", "quadrupole_coupling_size_MHz": 265, "highest_NQR_line_MHz": 44.2}, "In2": {"Vzz_1e21_V_per_m2": -6.18, "asymmetry": 0.0, "Vzz_axis": "along c", "isotope": "115In", "quadrupole_coupling_size_MHz": 115, "highest_NQR_line_MHz": 19.2}, "Ru": {"Vzz_1e21_V_per_m2": 7.91, "asymmetry": 0.54, "isotope": "101Ru", "quadrupole_coupling_size_MHz": 88.0, "highest_NQR_line_MHz": 25.1}, "O1": {"Vzz_1e21_V_per_m2": -5.73, "asymmetry": 0.79, "isotope": "17O", "quadrupole_coupling_size_MHz": 3.55, "highest_NQR_line_MHz": 0.972}, "O2": {"Vzz_1e21_V_per_m2": -6.24, "asymmetry": 0.11, "isotope": "17O", "quadrupole_coupling_size_MHz": 3.87, "highest_NQR_line_MHz": 1.16}, "O3": {"Vzz_1e21_V_per_m2": -9.71, "asymmetry": 0.09, "isotope": "17O", "quadrupole_coupling_size_MHz": 6.01, "highest_NQR_line_MHz": 1.8}}}, "ground_state": {"method": "r²SCAN", "program": "dft", "energy_above_hull_meV_per_atom": 78, "magnetic_order": "antiferromagnetic"}, "notes_on_the_results": {"notes": ["By Löwdin's projections, In1's p orbital along the axis of Vzz holds 0.32 electrons, and the two across it 0.41 each on average; In2's p orbital along the axis of Vzz holds 0.41 electrons, and the two across it 0.37 each on average. These counts move charge from anions to cations, so they compare only between sites with like neighbours, and to about 0.03 electron. In our tests an imbalance of under 0.2 electron followed the gradient poorly.", "At Ru, O1, O2 and O3, a coarser mesh of k-points may change the gradient by up to a quarter, or by 0.04 × 10²¹ V/m² where it is small.", "The remaining notes are on the crystal's structure and ground state.", "The ground state leaves out spin–orbit coupling, which is strong on Ru, and can change or remove the moments, and with them the order and any gap."]}, "run_times": {"this_property": ["r²SCAN single point with electric field gradients, 2 runs (54 atoms, spin-polarised): 52 s (5×5×5 k-mesh) and 66 s (180 k-points) on 16 vCPUs (AMD EPYC).", "r²SCAN single point (54 atoms, 144 k-points, spin-polarised): 88 s on 16 vCPUs (AMD EPYC).", "Together these used 55 vCPU-minutes."]}}